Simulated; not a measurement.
{"formula": "Pb5Bi2Te8", "space_group": "P-3m1", "property": "orbital make-up of the electronic states", "method": {"name": "r²SCAN+rVV10, with Löwdin's projections of the states", "program": "our DFT code", "known_error": "In our tests on 61 crystals, our DFT code and VASP agreed within 0.05 eV on a centre and 1 point on a share nine times in ten, but another choice of orbitals often changes a share by 10 to 60% of itself, and typically moves a centre by 0.1 eV, or by 0.3 for an early metal's d and 0.7 for a metal's p."}, "notes": ["Our DFT code projects the states on free atoms' orbitals, made orthogonal by Löwdin's method, and our own script averages over energy, so counts and shares are approximate.", "A shell's centre is the mean energy of the middle 80% of its filled states, over all its element's atoms, and its marks are the means around their 10% and 90% points. Its count includes its share of the bonds, so a formally empty shell has one too.", "Energies are from the valence-band top, and states are counted down to −17 eV. A shell may have gaps between its marks, so its centre is a mean and needn't be a level. Weight in a distant band can pull a mark far out, and the centre too.", "The shares of the highest filled and the lowest empty state are means over any states that are degenerate with them. Those within 0.3 eV can differ, since a flatter band nearby can outweigh that state.", "The rest of the states lies in shells that aren't named, such as most elements' outer s, or in no orbital, as between the atoms.", "These states are calculated without spin–orbit coupling, which would split Bi 6p, Pb 6p and Te 5p, and could mix or swap the make-up of the band edges.", "The remaining notes are on the crystal's structure and ground state.", "Without spin–orbit coupling, the gap in r²SCAN+rVV10 of a compound of Pb, Bi or Po can be far wider than the real one, as it is in PbTe and Bi₂Te₃.", "With spin–orbit coupling a gap in r²SCAN+rVV10 is usually too narrow, so it needn't be nearer the real one than the gap without."], "structure": {"cell": {"a": 4.52, "c": 29.172}, "sites": [["Pb", "1a", 0, 0, 0], ["Pb", "2d", "1/3", "2/3", 0.1306], ["Pb", "2d", "1/3", "2/3", 0.7383], ["Bi", "2c", 0, 0, 0.3951], ["Te", "2c", 0, 0, 0.1959], ["Te", "2d", "1/3", "2/3", 0.3268], ["Te", "2d", "1/3", "2/3", 0.5488], ["Te", "2d", "1/3", "2/3", 0.9347]], "relaxed_in": "r²SCAN+rVV10", "starting_structure": "a calculated one, made by putting other elements into a structure from the Materials Project or the Crystallography Open Database and relaxing it with the learned potential PET-OMat"}, "values": {"filled_shells": {"Pb 6s": {"electrons_per_atom": 1.9, "centre_eV": -7.69, "lower_mark_eV": -10.2, "upper_mark_eV": -2.2}, "Pb 6p": {"electrons_per_atom": 1.8, "centre_eV": null, "lower_mark_eV": null, "upper_mark_eV": -1.3}, "Bi 6s": {"electrons_per_atom": 2.0, "centre_eV": -10.9, "lower_mark_eV": -12.8, "upper_mark_eV": -5.1}, "Bi 6p": {"electrons_per_atom": 2.6, "centre_eV": null, "lower_mark_eV": null, "upper_mark_eV": -1.7}, "Te 5s": {"electrons_per_atom": 1.8, "centre_eV": -10.78, "lower_mark_eV": -12.0, "upper_mark_eV": -7.5}, "Te 5p": {"electrons_per_atom": 4.4, "centre_eV": -2.19, "lower_mark_eV": -5.1, "upper_mark_eV": -0.7}}, "shares_within_0.3_eV_of_the_valence_band_top_percent": {"Te 5p": 77, "Pb 6s": 11, "Bi 6p": 4, "Pb 6p": 3, "Bi 6s": 3, "Te 5s": 2, "the rest": 2}, "shares_within_0.3_eV_of_the_conduction_band_bottom_percent": {"Bi 6p": 46, "Pb 6p": 23, "Te 5p": 15, "Te 5s": 11, "Pb 6s": 1, "the rest": 3}, "shares_of_the_highest_filled_state_percent": {"Te 5p": 75, "Pb 6s": 17, "Bi 6s": 3, "Pb 6p": 2, "Te 5s": 1, "the rest": 2}, "shares_of_the_lowest_empty_state_percent": {"Bi 6p": 39, "Pb 6p": 27, "Te 5s": 18, "Te 5p": 11, "Pb 6s": 2, "the rest": 3}}, "ground_state": {"method": "r²SCAN+rVV10", "program": "our DFT code", "energy_above_hull_meV_per_atom": 4, "magnetic_order": "none"}, "notes_on_the_results": {"notes": ["Part of Pb 6p lies far down, among the s bands, which pull its lower mark down to −10.5 eV, and can pull its centre too, which comes out at −3.46 eV, so neither is given as a value.", "Part of Bi 6p lies far down, among the s bands, which pull its lower mark down to −8.7 eV, and can pull its centre too, which comes out at −3.49 eV, so neither is given as a value."]}, "run_times": {"this_property": ["Our DFT code, r²SCAN+rVV10 single point with density of states (15 atoms, 192 k-points, 588-point k-mesh for the density of states): 92 s on 16 vCPUs (Intel Xeon)."]}}